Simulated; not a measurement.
{"formula": "ReB4", "space_group": "P6_3/mmc", "property": "the thermal expansion, the Grüneisen parameter, and the volume and bulk modulus when warm", "method": {"name": "quasi-harmonic phonons, starting from the crystal as relaxed in r²SCAN", "program": "The DFT code; the learned potential PET-OMAD; the learned potential PET-MAD; the learned potential PET-OMat", "settings": {"functional": "r2SCAN", "axes": false}, "run_in": "r²SCAN", "by_quantity": ["bulk modulus: r²SCAN, Reuss's bound at 300 K", "Grüneisen parameter: r²SCAN, quasi-harmonic to first order, at 300 K", "heat capacity: r²SCAN, quasi-harmonic to first order, at constant pressure, with the electrons' part, if any, at 300 K", "linear thermal expansion: r²SCAN, quasi-harmonic to first order, at 300 K; a mean over directions", "mean linear thermal expansion: r²SCAN, quasi-harmonic to first order; a mean over directions"], "in_general": "Phonons at a few wavevectors are calculated with the crystal pulled and pushed, after relaxing it in the chosen functional. Grüneisen's relation gives the expansion, at the volume of 0 K. Further anharmonicity and magnetic disorder are left out. For 50 simple crystals at 300 K, PBEsol and r²SCAN were typically 5–10% off measurement, and one time in ten a quarter off (Adachi, 2009; Corruccini and Gniewek, 1961; others). The DFT code gives the forces and stresses. Our own scripts take the compliance and the phonons by finite differences, and sum over the modes. Learned potentials, on structures that they relaxed, usually guide the choice of wavevectors and swelling.", "caveats": ["Learned potentials only chose its wavevectors and screened its stability.", "This first-order formula was chosen here over the full quasi-harmonic one because it matched measured expansions better, and this crystal may have been among those compared."]}, "values": {"mean_linear_thermal_expansion_at_300_K_by_r²SCAN_in_10⁻⁶/K": 4.6, "mean_linear_thermal_expansion_from_300_to_1000_K_by_r²SCAN_in_10⁻⁶/K": 6.6, "mean_Grüneisen_parameter_at_300_K_by_r²SCAN": 1.39, "thermal_pressure_coefficient_at_300_K_by_r²SCAN_in_MPa/K": 4.14, "Reuss_bulk_modulus_at_300_K_by_r²SCAN_in_GPa": "300.0 (and 311.4 at 0 K without vibrations)", "heat_capacity_at_constant_pressure_at_300_K_by_r²SCAN_in_J/(K·mol_of_atoms)": 14.6, "volume_at_300_K_with_vibrations_by_r²SCAN_in_Å³_per_atom": "8.1 (and 8.01 without them)", "mean_linear_thermal_expansion_at_300_K_in_the_full_quasi-harmonic_approximation_by_r²SCAN_in_10⁻⁶/K": 4.6, "share_of_the_positive_part_of_the_expansion_at_300_K_that_modes_with_a_negative_Grüneisen_parameter_cancel_by_r²SCAN_in_%": 0}, "structure": {"cell": {"a": 2.929, "c": 10.779}, "sites": [["Re", "2c", "1/3", "2/3", 0.25], ["B", "4f", "1/3", "2/3", 0.0418], ["B", "4f", "1/3", "2/3", 0.6155]], "relaxed_in": "r²SCAN", "starting_structure": "a guess, made by putting its elements into the structure of WB4 from the Open Quantum Materials Database"}, "notes_on_the_results": {"notes": ["Thermal expansion, quasi-harmonic to first order, in the DFT code with r²SCAN. The phonons are frozen waves at 2 special wavevectors, in supercells of up to 40 atoms, with the crystal pulled and pushed by up to 0.8%. The wavevectors were chosen by the learned potentials PET-OMAD and PET-MAD, which give 6.5 and 5.2 × 10⁻⁶/K for the mean coefficient, on structures that the potentials relaxed and DFT didn't. In our tests such a set typically missed a denser one's mean coefficient by 1%, and one time in ten by 4%.", "At 300 K the mean linear coefficient is 4.6 × 10⁻⁶/K. The mean coefficient is 1.1 at 100 K, 2.9 at 200 K, 5.6 at 400 K, 6.3 at 500 K, 7.0 at 700 K, 7.5 at 1000 K and 7.7 at 1300 K, and averages 6.6 from 300 to 1000 K. The modes and the stiffness are kept as at 0 K, so a real crystal's coefficient usually rises further when hot.", "At 300 K the coefficient is the mean Grüneisen parameter, 1.39, times the heat capacity, 2.99 J/(K cm³), over three times the bulk modulus, 301.9 GPa by Reuss's bound, all at the volume that zero-point motion gives at 0 K. The first two multiply to the thermal pressure coefficient, by which the pressure rises at fixed volume: 4.14 MPa/K. The full quasi-harmonic approximation, which lets the crystal soften as it swells and here, as a simplification, takes each frequency as a straight line in the strain, gives 4.6 × 10⁻⁶/K, which is no surer.", "The lowest third of the modes, at 289 cm⁻¹ on average and with 59% of their kinetic energy on Re, have a Grüneisen parameter of 1.39, and add 2.2 × 10⁻⁶/K to the mean coefficient. For the middle third (576 cm⁻¹, 99% on B) those are 1.34 and 1.4, and for the highest (792 cm⁻¹, 100% on B) 1.44 and 0.9. In our test, a finer set of wavevectors typically moved such a parameter by under 0.1, but by up to 0.4, and a frequency by up to 6%. No mode at these wavevectors has a negative Grüneisen parameter.", "Zero-point motion changes the static crystal's volume by +0.92%, and warming to 300 K by a further +0.18%, which makes 8.10 Å³ per atom. That takes the bulk modulus from the static crystal's 311.4 GPa to 300.0. The heat capacity at 300 K is 14.5 J/(K·mol of atoms) at constant volume, and 14.6 at constant pressure. Of each, 0.1 is the electrons'.", "The calculated modes' frequencies follow, in cm⁻¹ at the volume of 0 K, with each one's Grüneisen parameter under an even pressure in brackets. At q = (1/4, 0, 0), which stands for 50.0% of the zone: 126 (1.18), 142 (1.27), 151 (1.25), 174 (1.61), 180 (1.77), 209 (0.96), 355 (1.06), 377 (1.15), 459 (1.45), 476 (1.43), 482 (1.51), 486 (1.22), 498 (1.21), 512 (1.27), 537 (1.36), 568 (1.29), 584 (1.55), 605 (1.46), 610 (1.67), 624 (1.66), 661 (1.51), 687 (1.42), 700 (1.67), 716 (1.62), 729 (1.46), 746 (1.43), 912 (1.26), 927 (1.25), 945 (1.17), 968 (1.14). At q = (1/4, 1/4, 0), which stands for 50.0% of the zone: 176 (1.83), 182 (1.92), 190 (1.63), 198 (1.19), 200 (1.59), 216 (0.98), 499 (1.41), 503 (0.98), 508 (0.96), 519 (1.30), 522 (1.33), 544 (1.33), 574 (1.22), 576 (1.19), 587 (1.38), 596 (1.44), 610 (1.36), 613 (1.31), 659 (1.58), 669 (1.54), 676 (1.42), 687 (1.43), 697 (1.44), 698 (1.82), 704 (1.69), 713 (1.36), 897 (1.28), 912 (1.23), 915 (1.23), 932 (1.20). Here q is in the reciprocal axes of the conventional cell.", "In DFT the crystal is stable at the wavevectors that were calculated, near the volume that zero-point motion gives it, and hasn't been tested elsewhere. The electrons are smeared by 0.25 eV, which can hide an instability that comes from states near the Fermi level. The crystal is stable throughout the zone in the learned potentials PET-OMAD, PET-MAD and PET-OMat, on structures that the potentials relaxed and DFT didn't. Left out are defects, melting and other changes of phase, and any anharmonicity beyond the modes' shift with strain."], "on_the_method": {"caveats": ["The wavevectors were chosen by the learned potentials PET-OMAD and PET-MAD, which give 6.5 and 5.2 × 10⁻⁶/K for the mean coefficient, on structures that the potentials relaxed and DFT didn't. In our tests such a set typically missed a denser one's mean coefficient by 1%, and one time in ten by 4%.", "For the middle third (576 cm⁻¹, 99% on B) those are 1.34 and 1.4, and for the highest (792 cm⁻¹, 100% on B) 1.44 and 0.9. In our test, a finer set of wavevectors typically moved such a parameter by under 0.1, but by up to 0.4, and a frequency by up to 6%."]}}, "run_times": {"this_calculation": ["The learned potential PET-OMAD, relaxation, and quasi-harmonic phonons in supercells (10-atom unit cell): 61 s on 4 vCPUs (Intel Xeon).", "The learned potential PET-MAD, relaxation, and quasi-harmonic phonons in supercells (10-atom unit cell): 95 s on 4 vCPUs (Intel Xeon).", "The learned potential PET-OMat, relaxation, and quasi-harmonic phonons in supercells (10-atom unit cell): 71 s on 4 vCPUs (Intel Xeon).", "r²SCAN single point, 12 runs (10 atoms, 900 k-points): 5 to 10 s each on 4 vCPUs (AMD EPYC), summing to 97 s.", "r²SCAN single point, 20 runs (40 atoms, 96 k-points): 13 to 37 s each on 16 vCPUs, summing to 6.9 min.", "Together these used 2.2 vCPU-hours."]}}